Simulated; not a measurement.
{"formula": "CrIrF6", "space_group": "R-3", "property": "magnetic ground state among collinear orders", "method": {"name": "r²SCAN+U (U = 1 eV on Cr)", "program": "dft", "known_error": "On oxides and halides with a U in our tests, it told rightly whether a magnet has a net moment or is an antiferromagnet in 158 of 184, missed measured ordered moments by 0.3 μB on average, and gave an order to 10 of 11 that really have none. Its competing phases and elements may have used one too. Put on one zero, their energies agreed within 0.13 meV per atom in nine of ten, but about one magnetic run in fifty ended in another state."}, "notes": ["The moments are spins alone, and a site's is that within a sphere whose radius is about 0.4 of its atom's shortest bond.", "The values with spin–orbit coupling rest on a further run, with no atom moved and the spins started along c. All the others leave it out.", "In our tests on five chlorides and bromides, the gap in r²SCAN with a U was up to 1.5 eV too narrow. We have tested no fluoride, whose gap may be several eV too narrow.", "With spin–orbit coupling a gap in r²SCAN+U is usually too narrow, so it needn't be nearer the real one than the gap without."], "caution": "Some of these results are doubtful; see the notes after them.", "structure": {"cell": {"a": 4.917, "c": 13.553}, "sites": [["Cr", "3a", 0, 0, 0], ["Ir", "3b", 0, 0, 0.5], ["F", "18f", -0.0194, 0.3232, 0.4148]], "relaxed_in": "r²SCAN+U (U = 1 eV on Cr)", "starting_structure": "a calculated one from the Open Quantum Materials Database"}, "values": {"magnetic_order": "ferromagnetic", "kind_of_order_is_decided_in_this_method": true, "net_moment_μB_per_formula_unit": 3.0, "magnetisation_T": 0.37, "site_moments_μB": {"Cr": 2.43}, "with_spin_orbit": {"sizes_of_spin_moments_μB": {"Cr": 2.43}, "net_spin_moment_μB_per_formula_unit": 3.0}, "without_it_on_the_same_k_points": {"sizes_of_spin_moments_μB": {"Cr": 2.43}, "net_spin_moment_μB_per_formula_unit": 3.0}, "list_of_orders": [{"order": "parallel spins", "energy_meV_per_magnetic_atom": 0}, {"order": "spins opposed in none of the Cr–Cr pairs at 4.92 Å and half at 5.34 Å", "energy_meV_per_magnetic_atom": 1.5}, {"order": "spins opposed in 2/3 of the Cr–Cr pairs at 4.92 Å and 2/3 at 5.34 Å", "energy_meV_per_magnetic_atom": 1.5}, {"order": "spins opposed in none of the Cr–Cr pairs at 4.92 Å and all at 5.34 Å", "energy_meV_per_magnetic_atom": 3.0}]}, "ground_state": {"method": "r²SCAN+U", "program": "dft", "energy_above_hull_meV_per_atom": 10}, "notes_on_the_results": {"notes": ["By their coarse meshes of k-points, the list's energies can be several meV off.", "This is the lowest state found from six collinear starts. The list's distances and energies, per Cr, are from rougher runs with fewer k-points, on the structure relaxed from parallel spins. With the full k-points, and relaxed only where that promised a gain, the best other state lies 1.5 meV per Cr higher. The list leaves out further states, from +3.6 up."]}}